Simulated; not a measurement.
{"formula": "Mn5Co", "space_group": "Cmmm", "property": "magnetic moments under pressure", "method": {"name": "r²SCAN, from cells of slightly less and more volume with the shape and atoms relaxed, at 0 K", "program": "dft", "known_error": "In our tests of r²SCAN on three strongly magnetic metals, the net moment's fall with pressure was within 12% of the measured one in two of them, but three times too small in YFe₂, and in 29 crystals whose d ln m/d ln V was 1 or more, another meta-GGA found no magnetic order in half, and typically differed by a factor of two in the rest."}, "notes": ["r²SCAN can give V, Cr or Mn moments that are too large, or that the real metal lacks, and may then make it far too soft. In one test, on ten metals in which a third or more of the atoms were of those elements and had at least 1 μB, three bulk moduli were 24 to 43% below the measured ones, and the rest within 18%.", "The remaining notes are on the crystal's structure and ground state.", "r²SCAN puts the magnetic metals Cr, Fe and Co too low in energy beside many of their compounds, so one that has been made can seem unstable, most of all where that element is among its competing phases.", "r²SCAN can give a metal moments that are too large, or that the real one lacks, and can choose the wrong order.", "r²SCAN's large moments on Mn made several metals' volumes over 5% too large in our tests."], "caution": "The crystal's structure or ground state is in some doubt; see the notes after the results.", "values": {"log_moment_slope_with_log_volume": 0.65, "hydrostatic_bulk_modulus_GPa": 96.2}, "structure": {"cell": {"a": 3.126, "b": 12.5, "c": 4.174}, "sites": [["Mn", "2a", 0, 0, 0], ["Mn", "4i", 0, 0.3367, 0], ["Mn", "4j", 0, 0.1618, 0.5], ["Co", "2c", 0.5, 0, 0.5]], "relaxed_in": "r²SCAN", "starting_structure": "a calculated one from the Alexandria database"}, "ground_state": {"method": "r²SCAN", "program": "dft", "energy_above_hull_meV_per_atom": 58, "magnetic_order": "antiferromagnetic"}, "notes_on_the_results": {"notes": ["With 2% less and more volume (steps of 0.02 in ln V), and the shape and atoms relaxed, in the same magnetic order, the pressure changes by +2.00 and −1.85 GPa, which is a bulk modulus of 96.2 GPa. Each 1% of volume changes a by 0.34%, b by 0.33% and c by 0.33%.", "The integral of the spin density's size, which is 3.46 μB per atom, changes by −1.34% when squeezed and by +1.28% when stretched, so d ln m/d ln V is 0.65.", "The remaining notes are on the crystal's structure and ground state.", "The crystal's relaxation moved far from the starting structure.", "The crystal's relaxation began in space group Amm2 with 6 atoms in the primitive cell, and ended within 0.03 Å of the higher symmetry of space group Cmmm."]}, "run_times": {"this_property": ["r²SCAN relaxation in a fixed cell, 6 runs (12 atoms, 540 k-points, spin-polarised): from 23 s (3 steps) to 44 s (4 steps) on 16 vCPUs (AMD EPYC), summing to 3.0 min."]}}